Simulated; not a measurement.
{"formula": "GdFe3(BO3)4", "space_group": "R32", "property": "a calculation that gave no result", "of": "an insulator's onset of absorption, refractive index and limiting solar efficiency", "method": {"name": "an absorption spectrum, starting from the crystal as relaxed in r²SCAN+U (U = 2.5 eV on Fe)", "program": "dft", "settings": {"gap": "HSE06", "wavelength": 589, "thickness": 500}, "in_general": "Direct transitions are summed as independent particles, usually on r²SCAN's bands, and all are moved by one shift, to the chosen method's least direct gap. Excitons, local fields, phonons and spin–orbit coupling are left out. Abbe numbers are typically a quarter too high, and absorption near the edge is often only half the measured. The DFT code gives the shifted dielectric function and the gap's transitions, from few k-points, since it interpolates by k·p theory. Our own scripts work out the absorption, indices, Kane energy and a film's limiting efficiency under NREL's ASTM G173 spectrum."}, "notes": ["Its times may leave out other runs that it had begun."], "structure": {"cell": {"a": 9.578, "c": 7.6}, "sites": [["Gd", "3a", 0, 0, 0], ["Fe", "9d", 0.5488, 0, 0], ["B", "3b", 0, 0, 0.5], ["B", "9e", 0.4489, 0, 0.5], ["O", "9e", 0.5923, 0, 0.5], ["O", "9e", 0.8562, 0, 0.5], ["O", "18f", 0.0237, 0.2112, 0.1826]], "relaxed_in": "r²SCAN+U (U = 2.5 eV on Fe)", "starting_structure": "a measured one from the Crystallography Open Database"}, "notes_on_the_results": {"notes": ["The electrons settled in another state when the spectrum was calculated."]}, "run_times": {"this_calculation": ["HSE06 single point with band energies (40 atoms, 3×3×3 k-mesh, bands at 3 k-points, spin-polarised): 2.0 min on 16 vCPUs (AMD EPYC).", "r²SCAN+U single point with independent-particle optics, 3 runs (40 atoms, 108 k-points, spin-polarised): from 1.9 min (1 k-point for the optics, 111 empty bands) to 43 min (152 empty bands) on 16 vCPUs (AMD EPYC), summing to 51 min.", "Together these used 14 vCPU-hours."]}}